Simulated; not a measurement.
{"property": "core-level binding energies and their shifts (XPS)", "surface": "bare NiSi(010), in the setting Pnma, whose b is the shortest axis", "species": "PH3 (phosphine), adsorbed whole. Its P is bonded to 1 Ni of the surface.", "structure_from": "r²SCAN+rVV10 in our DFT code relaxed it, after a search with a learned potential. It's the lowest structure found in which the adsorbate stays whole, but the search also met a lower product of a reaction. In that functional it lies at -1.28 eV from the clean slab and the free adsorbate.", "series": ["Core levels after adsorption of the hydrides of Si, P, S and Cl on bare NiSi(010), in the setting Pnma, whose b is the shortest axis, changing the element", "Core levels after adsorption of the hydrides of group 15 on bare NiSi(010), in the setting Pnma, whose b is the shortest axis, changing the element", "Core levels after adsorption of the compounds MH3 on bare NiSi(010), in the setting Pnma, whose b is the shortest axis, changing the central atom M", "Core levels after adsorption of PH3 on bare silicides and aluminides, changing the compound"], "slab": "The slab was cut from the bulk crystal, with 5 atomic layers. The lowest 2 are held at the bulk's places. Here its cell has 40 Ni, 40 Si, P and 3 H in all, on 1.13 nm², which makes 0.89 of the added species per nm². This five-layer slab takes a (1×2) distortion of up to 0.5 Å, which is calculated and not a measured one, and an adsorbate can change it. The clean face is metastable, as a rearranged form of a slab of 80 atoms lies about 0.1 eV lower in r²SCAN+rVV10.", "definition": "A binding energy is the energy that takes one electron out of that atom's core shell, with the other electrons relaxed and the nuclei held, as in the main line of an X-ray photoelectron spectrum (XPS). It counts from the Fermi level. For a shift from a gas, the clean face's work function is added. A shift is this line less the other, so that a positive one is a higher binding energy. Its initial-state part is the change in the depth of the shell's Kohn–Sham level without a hole, and its final-state part is the rest, which is negative where the hole is better screened. Satellites, multiplets and vibrations are left out.", "method": "Plane-wave PAW DFT in VASP 6.6.1, in r²SCAN, RPBE and PBEsol, all on that one structure, with a cutoff of 450 eV, real-space projectors, Gaussian smearing of 0.15 eV, a shifted 3×3 mesh, and the Coulomb kernel cut off across the vacuum. The PAW files are Ni, Si_GW, P_GW and H. Each energy is the difference of two self-consistent total energies, with and without the hole (ΔSCF). The hole is spherical and has no spin, and the rest of the core is frozen. The runs have no spin. The electron goes to the Fermi level. Our own classical correction, for a charge and its mirror image with the calculated dipole, takes out the repulsion of the hole's periodic images. Charges are Bader's, from critic2, and count the hole's own. They're only a rough guide to a shift, since a hole makes its atom's basin swell, and the border between two atoms of one element moves easily. So a species' gain of Bader electrons overstates what the hole draws from the slab, most of all where its atom is bonded to the surface. A bond here is a distance within about 0.4 Å of the sum of two covalent radii.", "scale": "The calculation gives only differences, so each functional is made to match one measured line of each element, which no shift depends on: P 2p3/2 at 137.04 eV in PH3 gas (our estimate from the 136.87 eV of Perry et al., 1974, on a later calibration); Ni 2p3/2 at 852.8 eV from the Fermi level in NiAl (as given by Hsu et al., 1988); Si 2p3/2 at 107.1 eV in SiH4 gas (our estimate from the 107.3 eV that Ozaki et al., 2016 give for Si 2p, which we take for the doublet's centre).", "known_errors": "Our lab check was on faces of metals, clean and with atoms or small molecules. r²SCAN missed 19 measured shifts of the substrate's own top atoms by 0.07 eV on average, or 20% of their mean size (RPBE by 0.06 eV and PBEsol by 0.06 eV), and by 0.1 at most, and had the right sign in 15 of the 15 of 0.2 eV or more. It missed 34 binding energies by 0.20 eV on average, or 0.05% (RPBE by 0.26 eV and PBEsol by 0.27 eV), and by 0.7 at most. In a change of those from one species or surface to another it missed by 0.29 eV, or 23% of the changes' mean size. That met our own marks. It had no case like this one, with such a species on this sort of substrate, so these values' errors may be larger. The scale of Ni is set in a metallic crystal, and carries over to other materials less well. On such scales r²SCAN's binding energies of gases were off from measurements by -0.1 to +0.1 eV for Sn, -1.2 to -0.3 eV for Ti, -1.1 to -0.3 eV for Cr, +0.3 to +0.4 eV for Fe and +0.2 to +0.9 eV for Co (at most 0.3%), and no other element was tested. A distance between such a line and another element's has that error too, and shifts between like compounds should be surer. On the molecules by which we chose the PAW files, r²SCAN's shifts differed on average from those of all-electron PySCF, whose whole core relaxes, by 0.25 eV for P (7%; 6 molecules; 0.10 eV in the final-state part alone), 0.08 eV for Ni (8%; 3 molecules; 0.23 eV in the final-state part alone) and 0.18 eV for Si (7%; 6 molecules; 0.11 eV in the final-state part alone). In tests on Al, Cu or Ru, a line moved by 0.02 eV on average and 0.07 at most with the holes twice as far apart, at the same coverage (6 holes, in PBEsol); by 0.01 eV on average and 0.02 at most with a finer k-mesh (6 holes, in PBEsol); by 0.04 eV on average and 0.14 at most with a cutoff of 600 eV and exact projectors (6 holes, in r²SCAN). At the top of a tall species the holes' distance moved one by 0.11 eV. No thicker slab of a metal was tested. No shift of a surface species from a free molecule was checked against measurements, and such a one also has the error of the face's vacuum level. The lines are for this coverage, and include the field of the species in the other cells. In three PBEsol tests outside metals, a quarter of the coverage moved a line by 0.14 to 0.37 eV, or 14 to 27% of the species' change to the vacuum level. A line also depends on its structure: bonds 0.02 Å shorter moved one molecule's Hf 4f by 0.22 eV.", "substrate": {"about": "Its own lines are of a hole in a supercell of 96 atoms of the bulk crystal, at the slab's calculated lattice. The scales' crystals have lattices of their own, so even a pure metal's line can differ a little from the one that sets its scale.", "binding_energy_eV": {"Ni 2p3/2": {"r²SCAN": 853.74, "RPBE": 853.68, "PBEsol": 853.66}, "Si 2p3/2": {"r²SCAN": 99.57, "RPBE": 99.68, "PBEsol": 99.77}}, "clean_face's_work_function_eV": {"r²SCAN": 4.72, "RPBE": 4.54, "PBEsol": 4.73}, "work_function_with_the_species_in_r²SCAN_eV": 4.22}, "lines": [{"line": "P 2p3/2", "atom": "P1", "which_is": "P in PH3, bonded to 3 H, and to Ni of the surface", "atoms_like_it_with_itself": 1, "bond_lengths_ang": {"H": [1.41, 1.42, 1.42], "surface Ni": [2.18]}, "height_over_the_clean_face's_outermost_heavy_atom_ang": 2.3, "binding_energy_eV": {"r²SCAN": 130.86, "RPBE": 130.83, "PBEsol": 130.79}, "shifts": [{"from": "free PH3's P bonded to 3 H", "eV": {"r²SCAN": -1.46, "RPBE": -1.67, "PBEsol": -1.52}, "initial-state_part_in_r²SCAN_eV": 1.58, "final-state_part_in_r²SCAN_eV": -3.04}], "in_r²SCAN": {"bader_charge_without_and_with_the_hole_e": [1.53, 0.27], "species'_gain_of_bader_electrons_with_the_hole": 0.67, "correction_for_the_hole's_images_already_included_eV": -0.03}}, {"line": "Ni 2p3/2", "atom": "Ni2", "which_is": "surface Ni bonded to 4 Si, and to P of the species", "atoms_like_it_with_itself": 1, "bond_lengths_ang": {"Si": [2.25, 2.28, 2.35, 2.36], "species P": [2.18]}, "height_over_the_clean_face's_outermost_heavy_atom_ang": 0.2, "binding_energy_eV": {"r²SCAN": 853.35, "RPBE": 853.3, "PBEsol": 853.29}, "shifts": [{"from": "the substrate's own line", "eV": {"r²SCAN": -0.39, "RPBE": -0.38, "PBEsol": -0.38}, "initial-state_part_in_r²SCAN_eV": -0.4, "final-state_part_in_r²SCAN_eV": 0.01}], "in_r²SCAN": {"bader_charge_without_and_with_the_hole_e": [-0.42, -0.06], "correction_for_the_hole's_images_already_included_eV": 0.0}}], "agreement_of_the_functionals": {"shifts_whose_sign_they_agree_on": 2, "shifts_whose_sign_they_disagree_on": 0, "their_mean_span": "0.11 eV, or 12% of the shifts' mean size"}, "clean_face's_top_atoms'_binding_energies_in_r²SCAN_eV": ["Ni bonded to 4 Si, 0.0 Å deep: 852.90", "Ni bonded to 5 Si, 0.1 Å deep: 852.82", "Ni bonded to 6 Si, 1.4 Å deep: 853.49", "Ni bonded to 6 Si, 2.0 Å deep: 853.55"], "structure": {"about": "In Å, with z along the outward normal. The atoms with lines are numbered, and the rest of the species and the slab's nearest atoms follow.", "cell_ang": [[10.179, 0.0, 0.0], [0.0, 11.095, 0.0], [0.0, 0.0, 20.0]], "atoms": ["P1 0.00 0.00 0.00", "Ni2 0.57 -0.57 -2.03", "H -0.88 -0.80 0.76", "H 0.98 0.19 1.00", "H -0.68 1.23 0.15", "Si 2.26 0.88 -2.31", "Si 1.51 -1.47 -3.89", "Si -0.85 0.32 -3.67", "Si -0.16 -2.80 -2.32", "Ni -1.93 -1.26 -2.35", "Ni 3.16 -1.25 -2.37", "Ni 0.68 2.01 -3.66", "Si -2.82 0.92 -2.29", "Si -0.26 3.66 -2.22", "Ni 0.62 -0.06 -5.52"]}, "run_times": ["the ground state of a slab in VASP, in PBEsol and then RPBE and then r²SCAN (84 atoms): 1,275 s on 16 vCPUs (AMD EPYC).", "a core hole of a slab in VASP, in PBEsol and then RPBE and then r²SCAN, 2 runs (84 atoms): 1,037 to 1,198 s each on 16 vCPUs (AMD EPYC)."]}